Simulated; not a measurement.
{"formula": "MnCo3Al2", "space_group": "P4/mmm", "property": "magnetic moments under pressure", "method": {"name": "r²SCAN, from cells of slightly less and more volume with the shape and atoms relaxed, at 0 K", "program": "dft", "known_error": "In our tests of r²SCAN on three strongly magnetic metals, the net moment's fall with pressure was within 12% of the measured one in two of them, but three times too small in YFe₂, and in 29 crystals whose d ln m/d ln V was 1 or more, another meta-GGA found no magnetic order in half, and typically differed by a factor of two in the rest."}, "notes": ["The remaining notes are on the crystal's structure and ground state.", "r²SCAN puts the magnetic metals Cr, Fe and Co too low in energy beside many of their compounds, so one that has been made can seem unstable, most of all where that element is among its competing phases.", "r²SCAN can give a metal moments that are too large, or that the real one lacks, and can choose the wrong order."], "caution": "The crystal's structure or ground state is in some doubt; see the notes after the results.", "values": {"log_moment_slope_with_log_volume": 0.69, "hydrostatic_bulk_modulus_GPa": 182}, "structure": {"cell": {"a": 2.855, "c": 8.466}, "sites": [["Mn", "1a", 0, 0, 0], ["Co", "1d", 0.5, 0.5, 0.5], ["Co", "2h", 0.5, 0.5, 0.168], ["Al", "2g", 0, 0, 0.3308]], "relaxed_in": "r²SCAN", "starting_structure": "a calculated one from the Alexandria database"}, "ground_state": {"method": "r²SCAN", "program": "dft", "energy_above_hull_meV_per_atom": 28, "magnetic_order": "antiferromagnetic"}, "notes_on_the_results": {"notes": ["With 2% less and more volume (steps of 0.02 in ln V), and the shape and atoms relaxed, in the same magnetic order, the pressure changes by +3.82 and −3.47 GPa, which is a bulk modulus of 182 GPa. Each 1% of volume changes a by 0.33% and c by 0.33%.", "The integral of the spin density's size, which is 1.00 μB per atom, changes by −1.37% when squeezed and by +1.40% when stretched, so d ln m/d ln V is 0.69.", "The remaining notes are on the crystal's structure and ground state.", "Another structure of this formula, one built by analogy with a form of ScCo₃Al₂, in space group P-3m1, lies 22 meV per atom below the crystal."]}, "run_times": {"this_property": ["r²SCAN relaxation in a fixed cell, 5 runs (12 atoms, 576 k-points, spin-polarised): from 22 s (1 step) to 57 s (3 steps) on 16 vCPUs (AMD EPYC), summing to 2.6 min."]}}